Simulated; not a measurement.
{"formula": "Cs2K3NpO6", "space_group": "C2/m", "property": "band gap", "method": {"name": "HSE06, without phonons or spin–orbit coupling, but for the values that name the coupling", "program": "dft", "known_error": "In our three tests on gaps that end in an empty f level, HSE06 without spin–orbit coupling lay 0 to 1.1 eV above the measured optical gap."}, "notes": ["The change that spin–orbit coupling makes to the gap is from HSE06 made self-consistent with it.", "Coordinates of k are in the reciprocal axes of the conventional cell."], "values": {"band_gap_eV": 3.29, "gap_type": "direct", "valence_top_at": "zone-boundary point k = (0.5, 0.5, −0.5)", "conduction_bottom_at": "zone-boundary point k = (0.5, 0.5, −0.5)", "least_direct_gap_eV": 3.29, "band_gap_with_spin_orbit_eV": 2.93, "gap_type_with_spin_orbit": "indirect, but nearly direct", "least_direct_gap_with_spin_orbit_eV": 2.94}, "structure": {"cell": {"a": 7.01, "b": 12.246, "c": 6.375, "beta": 112.76}, "sites": [["Cs", "4g", 0, 0.1693, 0], ["K", "2c", 0, 0, 0.5], ["K", "4h", 0, 0.3495, 0.5], ["Np", "2b", 0, 0.5, 0], ["O", "4i", 0.326, 0, 0.189], ["O", "8j", 0.1847, 0.3832, 0.209]], "relaxed_in": "r²SCAN", "starting_structure": "a calculated one from the Alexandria database"}, "ground_state": {"method": "r²SCAN", "program": "dft", "energy_above_hull_meV_per_atom": 30, "band_gap_eV": 1.58, "band_gap_with_spin_orbit_eV": 1.26, "magnetic_order": "none"}, "notes_on_the_results": {"notes": ["The conduction bands are as low at a point near k = (0.69, 0, −0.42), to within 0.01 eV."]}, "run_times": {"this_property": ["HSE06 single point with band energies, 2 runs (12 atoms): 86 s (20 k-points, bands at 3 k-points) and 87 s (36 k-points, bands at 6 k-points) on 16 vCPUs (Intel Xeon).", "HSE06+SOC single point with band energies (12 atoms, 20 k-points, bands at 3 k-points): 4.7 min on 16 vCPUs (Intel Xeon).", "Together these used 2.0 vCPU-hours."]}}